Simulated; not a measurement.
{"formula": "LiMn2SbO6", "space_group": "R3", "property": "refractive index and optical absorption", "method": {"name": "r²SCAN+U by independent particles, moved to HSE06's gap, without excitons, local fields, phonons or spin–orbit coupling", "program": "dft", "known_error": "We have no test on magnets, and in our tests on 54 other crystals with direct gaps over 1.2 eV, it missed the refractive index measured below the gap by 3% on average."}, "notes": ["In a magnet one shift for all transitions is crude, and those within an ion's own shell, which colour many such crystals, are missing. If p, d or f levels of Sb form a band edge, spin–orbit coupling mixes them, which can brighten a weak or forbidden transition, though not one that parity forbids.", "The onsets share the error of HSE06's gap. In our tests on 44 magnetic insulators of 3d metals, HSE06 missed the measured gap, mostly an edge of absorption, by 0.7 eV on average, and was usually too wide.", "Coordinates of k are in the reciprocal axes of the conventional cell.", "The remaining notes are on the crystal's structure and ground state.", "In our tests on oxides, the gap in r²SCAN with a U missed measured ones by 0.5 eV on average, and was about as often too wide as too narrow.", "r²SCAN+U can choose the wrong magnetic order, or give one to a crystal that really has none."], "structure": {"cell": {"a": 5.101, "c": 14.406}, "sites": [["Li", "3a", 0, 0, 0], ["Mn", "3a", 0, 0, 0.2118], ["Mn", "3a", 0, 0, 0.728], ["Sb", "3a", 0, 0, 0.5271], ["O", "9b", 0.0165, 0.3101, 0.1282], ["O", "9b", 0.0442, 0.7033, 0.2805]], "relaxed_in": "r²SCAN+U (U = 1.7 eV on Mn)", "starting_structure": "a calculated one from the Alexandria database"}, "values": {"refractive_index_at_long_wavelengths": 2.37, "electronic_permittivity": 5.62, "refractive_index_at_589_nm": 3.38, "refractive_index_at_589_nm_by_polarisation": {"across c": 3.49, "along c": 3.15}, "birefringence_at_long_wavelengths": 0.06, "birefringence_at_589_nm": 0.34, "abbe_number": null, "onset_of_direct_absorption_at_1_per_μm_eV": 2.04, "onset_above_band_gap_eV": 0.14, "onset_of_direct_absorption_at_10_per_μm_eV": 2.12, "direct_absorption_at_589_nm_per_μm": 7.6, "efficiency_of_an_ideal_solar_cell_0.5_μm_thick_by_direct_absorption_percent": 20.0}, "ground_state": {"method": "r²SCAN+U", "program": "dft", "energy_above_hull_meV_per_atom": 42, "magnetic_order": "ferromagnetic"}, "notes_on_the_results": {"notes": ["Every transition is moved up by 0.89 eV, which makes the least direct gap 2.04 eV, as in HSE06. The band gap in HSE06 is 1.89 eV, and without phonons nothing is absorbed between the two.", "The transition across r²SCAN+U's least direct gap, at the zone-boundary point k = (0.5, 0, 0.5), is weak: its Kane energy 2|p|²/m is 0.34 eV, as a mean over polarisations (0.38 across c and 0.26 along c). No transition at that point up to 3.0 eV higher has a mean Kane energy of 1 eV. But absorption is strong just above that gap, so the transition across the least direct gap doesn't describe the edge.", "Up to 9 eV, the mean ε₂, smoothed by 0.1 eV, has peaks of 7.4 at 2.5 eV, 4.0 at 5.5 eV, 3.9 at 6.3 eV and 3.5 at 8.1 eV.", "Light of 589 nm lies above the direct gap, so the index there is the real part of a complex one, which we haven't tested and which can change fast with the wavelength. The mean index doesn't rise from 656 nm to 486, where it is 2.84 and 2.63, so it has no Abbe number.", "Sunlight (AM1.5G) offers 17.1 mA/cm² above the band gap of 1.89 eV, of which a film 500 nm thick on a mirror, with no reflection at its front, absorbs 13.7 by direct transitions. With only the radiative loss of a perfect absorber with that gap, a film's efficiency would be 20.0%."]}, "run_times": {"this_property": ["HSE06 single point with band energies (10 atoms, 4×4×4 k-mesh, bands at 2 k-points, spin-polarised): 16 s on 16 vCPUs (AMD EPYC).", "r²SCAN+U single point with independent-particle optics (10 atoms, 8×8×8 k-mesh, 83 bands, k·p interpolation between the k-points, spin-polarised): 28 s on 16 vCPUs (AMD EPYC).", "r²SCAN+U single point with independent-particle optics (10 atoms, 8×8×8 k-mesh, 1 k-point for the optics, 23 empty bands, spin-polarised): 33 s on 16 vCPUs (Intel Xeon).", "Together these used 21 vCPU-minutes."]}}